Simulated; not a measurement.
{"formula": "CuCoAlO4", "space_group": "P4_122", "property": "Bader charges", "method": {"name": "r²SCAN+U (U = 3 eV on Cu and 2.3 eV on Co), with Bader's analysis of the density", "program": "our DFT code", "known_error": "In our tests on over 100 crystals, our DFT code's and VASP's mean charges of an element differed by 0.01 e in the median, and by about 0.3 e at most, in perchlorates, where our DFT code's match a calculation with all the electrons."}, "notes": ["Sites are numbered by element in the order of the structure's list, and are given only where an element's atoms differ by 0.05 e or more.", "A Bader charge is not an oxidation state: in a salt it's usually smaller, and in an alloy it also counts how the atoms share the space.", "Our own script averages the atoms' charges, and gives any maximum of the density on a bond between two like atoms of a non-metal or metalloid to those atoms.", "The remaining notes are on the crystal's structure and ground state.", "In our tests on ten oxides and oxychlorides of divalent Cu, the gap in r²SCAN with a U missed measured ones by 0.4 eV on average, and was from 1.0 too narrow to 0.4 too wide.", "r²SCAN+U can choose the wrong magnetic order, or give one to a crystal that really has none.", "Where Cu is beyond divalent, the gap and the moments can be false: r²SCAN with a U gave both to LaCuO₃, whose films are paramagnetic metals (Wang et al., arXiv:2504.07369, 2025)."], "caution": "The crystal's structure or ground state is in some doubt; see the notes after the results.", "structure": {"cell": {"a": 5.794, "c": 8.164}, "sites": [["Cu", "4a", 0, 0.2548, 0], ["Co", "4c", 0.2485, 0.2485, 0.375], ["Al", "4b", 0.5, 0.2546, 0], ["O", "8d", 0.0303, 0.2607, 0.7568], ["O", "8d", 0.261, 0.4802, 0.983]], "relaxed_in": "r²SCAN+U (U = 3 eV on Cu and 2.3 eV on Co)", "starting_structure": "a calculated one from the Open Quantum Materials Database"}, "values": {"mean_charges_e": {"Cu": 1.39, "Co": 1.4, "Al": 2.58, "O": -1.35}, "charges_of_unlike_sites_e": {"O1": -1.26, "O2": -1.43}, "mean_basin_volumes_Å3": {"Cu": 7.7, "Co": 10.7, "Al": 3.2, "O": 11.7}}, "ground_state": {"method": "r²SCAN+U", "program": "our DFT code", "energy_above_hull_meV_per_atom": 52, "magnetic_order": "antiferromagnetic", "kind_of_order_is_decided_in_this_method": false}, "notes_on_the_results": {"notes": ["The remaining notes are on the crystal's structure and ground state.", "The magnetic order is undecided, since the lowest states are too close to rank with confidence.", "The gap depends on the order: in r²SCAN+U and on the same k-points, another state, with a net moment of 1.0 μB per formula unit, has a gap that is 0.22 eV narrower."]}, "run_times": {"this_property": ["Our DFT code, r²SCAN+U single point with Bader charges (56 atoms, 96 k-points, spin-polarised): 3.6 min on 16 vCPUs (AMD EPYC)."]}}